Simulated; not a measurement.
{"formula": "La5O2NS4", "space_group": "C2/m", "property": "surface energy and band edges", "of": {"face": "(2 0 1)", "termination": "S, with O at 0.65 Å beneath it as cut"}, "method": {"name": "r²SCAN on a slab, with HSE06 for the band edges that are marked so", "program": "dft", "known_error": "In our tests on ten faces, ionisation energies were on average 0.4 eV off in HSE06 and 0.8 in r²SCAN, and up to 1.1 and 1.7 too low (MgO), and seven faces' affinities 0.3 and 0.4 eV off on average, and up to 0.9 and 1.2; the surface energy is untested."}, "notes": ["The band edges are the crystal's own, and leave out the face's states in the gap.", "The cut isn't flat, but goes round some atoms.", "The cut breaks 12.3 La–S (2.98 to 3.30 Å) and 2.5 La–O (2.39 Å) bonds per nm², for the two new faces together.", "The slab is bare and stoichiometric. A learned potential (PET-OMat) chose its cut and starting positions, from which r²SCAN relaxed it, with its middle held. A reconstruction may have been missed.", "The remaining notes are on the crystal's structure and ground state.", "The gap in r²SCAN is typically 20 to 30% too narrow, by our tests."], "values": {"surface_energy_J_per_m2": 0.77, "ionisation_energy_eV": 4.99, "electron_affinity_eV": 3.28, "ionisation_energy_hse06_eV": 5.39, "electron_affinity_hse06_eV": 3.11, "gap_at_face_eV": 1.14, "filled_surface_states_above_valence_top_eV": 0.57, "tensile_surface_stress_averaged_over_directions_N_per_m": -0.1, "outer_atoms_move_out_from_slab_middle_A": {"S": -0.2}}, "structure": {"cell": {"a": 15.785, "b": 4.097, "c": 16.789, "beta": 101.03}, "sites": [["La", "4i", 0.0165, 0, 0.1673], ["La", "4i", 0.0777, 0, 0.5933], ["La", "4i", 0.2666, 0, 0.2064], ["La", "4i", 0.3591, 0, 0.5859], ["La", "4i", 0.3756, 0, 0.9755], ["O", "4i", 0.138, 0, 0.0964], ["O", "4i", 0.4966, 0, 0.0857], ["N", "4i", 0.0728, 0, 0.4504], ["S", "4i", 0.1786, 0, 0.9005], ["S", "4i", 0.2869, 0, 0.4057], ["S", "4i", 0.3426, 0, 0.7567], ["S", "4i", 0.453, 0, 0.2835]], "relaxed_in": "r²SCAN", "starting_structure": "a calculated one from the Materials Project", "slab": {"atoms": 72, "thickness_A": 19.6, "surface_cell": {"a": 4.1, "b": 19.98, "gamma": 95.9}}}, "ground_state": {"method": "r²SCAN", "program": "dft", "energy_above_hull_meV_per_atom": 3, "magnetic_order": "none"}, "notes_on_the_results": {"notes": ["Another cut of this face gives 0.69 J/m²."]}, "run_times": {"this_property": ["The learned potential PET-OMat, first guess at the structure, which DFT may not use (24 atoms): 10 s on 4 vCPUs (AMD EPYC).", "The learned potential PET-OMat, screening and relaxations of candidate slabs, 3 runs (at most 128 atoms): from 74 s (1 face) to 11 min (17 faces) on 16 vCPUs (AMD EPYC), summing to 14 min.", "r²SCAN relaxation in a fixed cell, 8 runs (cell with vacuum): from 37 s (48 atoms, 4 k-points, 7 steps) to 4.6 min (192 atoms, 2 k-points, 6 steps) on 16 vCPUs (AMD EPYC), summing to 12 min.", "r²SCAN single point, 13 runs: from 15 s (24 atoms, 48 k-points) to 4.8 min (192 atoms, 4 k-points, cell with vacuum) on 16 vCPUs (AMD EPYC), summing to 18 min.", "r²SCAN single point, 3 runs: from 65 s (24 atoms, 40 k-points) to 69 s (48 atoms, 3 k-points, cell with vacuum) on 4 vCPUs (AMD EPYC), summing to 3.3 min.", "r²SCAN single point with band energies, 4 runs (cell with vacuum): from 1.7 min (72 atoms, 10 k-points, bands at 14 k-points) to 11 min (192 atoms, 4 k-points, bands at 14 k-points) on 16 vCPUs (AMD EPYC), summing to 19 min.", "r²SCAN single point with band energies, 2 runs (24 atoms, bands at 1 k-point): 27 s (15 k-points) and 29 s (24 k-points) on 4 vCPUs (AMD EPYC).", "HSE06 single point with band energies (24 atoms, 24 k-points, bands at 3 k-points): 48 s on 32 vCPUs (AMD EPYC).", "HSE06 single point, 3 runs (48 atoms, cell with vacuum): from 24 min (3 k-points) to 41 min (4 k-points) on 16 vCPUs (AMD EPYC), summing to 92 min.", "HSE06 single point (120 atoms, 1 k-point, cell with vacuum): 52 min on 32 vCPUs (Intel Xeon).", "Together these used 70 vCPU-hours.", "These runs were for 4 cuts of its faces together."]}}